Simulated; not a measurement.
{"property": "energy of a planar fault", "host": "CdTe", "host_structure": "zinc-blende", "fault": "coherent twin boundary on (1 1 1)", "condition": "10×10²⁰ free holes per cm³", "series": ["The coherent twin boundary on (1 1 1) in zinc-blende CdTe, by free carriers"], "definition": "The energy is the excess over the perfect crystal, for each unit of the fault's area. The twin is a rotated one, which keeps the crystal's polarity. The carriers have a uniform background of opposite charge in place of dopants, in the neutral crystal's lattice. The smearing weakens their binding, and a deep level can draw only on the carriers of this short cell.", "method": "r²SCAN, with plane waves and PAW, in a periodic cell of 36 atoms with no vacuum, and two boundaries in its 68 Å. The stacking defines the structure, so none was searched for. The atoms and the cell relaxed along the normal, keeping the threefold symmetry. The plane waves faded out smoothly about a cutoff of 390 eV, with Gaussian smearing of 0.1 eV, and energies are taken to zero width. It was relaxed on 11×11×1 k-points, and its energy is on 22×22×2. The DFT code's search for lower electronic states ran on each final structure, and included magnetic ones. HSE06, PBEsol and LDA repeated it as single points on r²SCAN's structures, at 300, 300 and 300 eV. The structures were scaled by 0.990 for PBEsol and 0.977 for LDA, which brings the pure host to that functional's own volume. HSE06 took the coarser mesh, and its energies add r²SCAN's change from that to the finer one. There is no spin–orbit coupling, and no vibration or temperature. Neighbours are listed out to 3.46 Å, or to 1.22 times the nearest one's distance if that is more.", "known_errors": "Against measured intrinsic, I2 and single Shockley faults in 20 semiconductors, the median error was 10% (6 mJ/m²) in r²SCAN, 11% in HSE06, 18% in PBEsol and 29% in LDA. r²SCAN missed by a factor of 1.7 to 4.6 in ZnO, where it was low, and in GaN, InN, BeO, ZnS and ZnSe, where it was high. Other stackings' energies weren't checked. Cells half as long again moved 14 faults' energies by 1.2 mJ/m² (0.5%) on average, and at most by 9 (2.5%). The effect of strain or of carriers hasn't been checked against measurements.", "fault_energy_mJ_per_m2": {"r2SCAN": 5.4, "HSE06": 5.3, "PBEsol": 6.7, "LDA": 8.2}, "agreement": "The methods agree on the sign. They span 2.9, or 45% of their mean size.", "at_the_fault_r2SCAN": {"energy_for_each_cell_of_the_plane_meV": 6.3, "area_of_that_cell_ang2": 18.62, "on_the_coarser_mesh_mJ_per_m2": 6.0, "expansion_along_the_normal_ang": 0.014, "layers_by_cubic_or_hexagonal_stacking": "cccchcccccccchcccc", "nearest_inequivalent_atoms": [{"element": "Cd", "height_ang": -5.21, "stacking": "cubic", "neighbours_ang": "4 Te at 2.840", "bader_charge_e": 0.63}, {"element": "Te", "height_ang": -2.37, "stacking": "cubic", "neighbours_ang": "4 Cd at 2.841", "bader_charge_e": -0.56}, {"element": "Cd", "height_ang": -1.42, "stacking": "hexagonal", "neighbours_ang": "4 Te at 2.842", "bader_charge_e": 0.64}, {"element": "Te", "height_ang": 1.42, "stacking": "hexagonal", "neighbours_ang": "3 Cd at 2.840, 1 Cd at 2.845", "bader_charge_e": -0.56}, {"element": "Cd", "height_ang": 2.37, "stacking": "cubic", "neighbours_ang": "4 Te at 2.840", "bader_charge_e": 0.64}, {"element": "Te", "height_ang": 5.21, "stacking": "cubic", "neighbours_ang": "4 Cd at 2.840", "bader_charge_e": -0.56}]}, "perfect_crystal_r2SCAN": {"space_group": "F-43m (216)", "unstrained_cell_to_which_the_indices_refer": {"a_ang": 6.558, "b_ang": 6.558, "c_ang": 6.558, "alpha": 90.0, "beta": 90.0, "gamma": 90.0}, "bulk_modulus_at_fixed_shape_and_sites_GPa": 40, "unstrained_gap_eV": 1.17, "atoms": [{"element": "Te", "neighbours_ang": "4 Cd at 2.839", "bader_charge_e": -0.56}, {"element": "Cd", "neighbours_ang": "4 Te at 2.839", "bader_charge_e": 0.63}]}, "structure_r2SCAN": {"space_group": "P6_3mc (186)", "cell_ang": [[4.637, 0.0, 0.0], [2.318, 4.016, 0.0], [0.0, 0.0, 68.175]], "atoms_ang": ["Cd 0.000 0.000 -0.014", "Te 0.000 0.000 2.825", "Cd 4.637 2.677 3.772", "Te 4.637 2.677 6.611", "Cd 2.318 1.339 7.558", "Te 2.318 1.339 10.397", "Cd 0.000 0.000 11.344", "Te 0.000 0.000 14.184", "Cd 4.637 2.677 15.136", "Te 4.637 2.677 17.981", "Cd 0.000 0.000 18.929", "Te 0.000 0.000 21.769", "Cd 2.318 1.339 22.716", "Te 2.318 1.339 25.555", "Cd 4.637 2.677 26.502", "Te 4.637 2.677 29.342", "Cd 0.000 0.000 30.288", "Te 0.000 0.000 33.127", "Cd 2.318 1.339 34.073", "Te 2.318 1.339 36.913", "Cd 4.637 2.677 37.859", "Te 4.637 2.677 40.699", "Cd 0.000 0.000 41.646", "Te 0.000 0.000 44.485", "Cd 2.318 1.339 45.432", "Te 2.318 1.339 48.271", "Cd 4.637 2.677 49.223", "Te 4.637 2.677 52.068", "Cd 2.318 1.339 53.017", "Te 2.318 1.339 55.856", "Cd 0.000 0.000 56.803", "Te 0.000 0.000 59.643", "Cd 4.637 2.677 60.589", "Te 4.637 2.677 63.429", "Cd 2.318 1.339 64.375", "Te 2.318 1.339 67.215"]}, "notes_on_the_results": {"doubts": ["In HSE06 the DFT code warned of excitonic_instability. That is a numerical caution on a cell with little or no gap, and not a finding."]}, "run_times": ["r²SCAN relaxation of the perfect crystal, in the DFT code (2 atoms): 9 s on 8 vCPUs (AMD EPYC).", "r²SCAN relaxation of a fault, with single points of it and of the perfect crystal, in the DFT code (36 atoms): 658 s on 16 vCPUs (Intel Xeon).", "HSE06 single points on r²SCAN's structures, in the DFT code (36 atoms): 3,996 s on 16 vCPUs (Intel Xeon).", "PBEsol search for the perfect crystal's volume, in the DFT code (2 atoms): 4 s on 8 vCPUs (AMD EPYC).", "PBEsol single points on r²SCAN's structures, in the DFT code (36 atoms): 790 s on 16 vCPUs (Intel Xeon).", "LDA search for the perfect crystal's volume, in the DFT code (2 atoms): 3 s on 8 vCPUs (AMD EPYC).", "LDA single points on r²SCAN's structures, in the DFT code (36 atoms): 242 s on 16 vCPUs (AMD EPYC)."]}